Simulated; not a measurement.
{"formula": "EuCl2", "space_group": "Pnma", "property": "relaxed structure and formation energy", "method": {"name": "r²SCAN+rVV10", "program": "dft", "known_error": "On compounds with a large volume per atom in our tests, it missed measured formation enthalpies by 0.06 eV per atom and volumes by 1.7% on average. Its competing phases and elements may have used any of our builds. Put on one zero, their energies agreed within 0.13 meV per atom in nine of ten, but about one magnetic run in fifty ended in another state."}, "notes": ["A learned potential took the relaxation's first steps, and DFT finished it. No distortion of lower symmetry was looked for, except any that an order of spins or orbitals brings, so the crystal may be unstable against one.", "The hull is built from a list of measured and predicted phases of these elements, in the same method. Most of those were relaxed by a learned potential and then loosely by DFT, which in a few left the potential's cell as it was.", "A label such as Cl1 counts that element's sites, in the structure's order.", "r²SCAN can make the volume of a compound of divalent Eu 5% too small.", "Going by its formulas, the lowest mixture of competing phases holds more trivalent Eu than the crystal does. r²SCAN binds that ion too weakly, and so puts the crystal too low against that mixture, by up to about 30 meV per atom.", "r²SCAN+rVV10 can choose the wrong magnetic order, or give one to a crystal that really has none."], "values": {"formation_energy_eV_per_atom": -2.838, "energy_above_hull_meV_per_atom": 0, "cohesive_energy_eV_per_atom": 4.51, "band_gap_eV": 1.21, "gap_is_direct": false, "least_direct_gap_eV": 1.23, "density_g_per_cm3": 5.04, "volume_Å3_per_atom": 24.5, "magnetic_order": "ferromagnetic", "kind_of_order_is_decided_in_this_method": true, "net_moment_μB_per_formula_unit": 7.0, "dimensions_of_bonding": 3, "is_polar": false, "nearest_neighbours_Å": {"Eu–Cl": 2.88}, "neighbours": {"Eu": "9 Cl at 2.88 to 3.38 Å", "Cl1": "5 Eu (1 at 3.04, 2 at 3.05 and 2 at 3.38 Å)", "Cl2": "4 Eu (1 at 2.88, 2 at 2.89 and 1 at 2.96 Å)"}, "lowest_mixture_of_other_formulas": [{"formula": "Eu6Cl13", "space_group": "C2/c", "share_of_atoms": 0.974, "formation_energy_eV_per_atom": -2.831, "structure_is_by_analogy": true}, {"formula": "Eu", "share_of_atoms": 0.026}], "energy_above_that_mixture_meV_per_atom": -80}, "measured": ["The measured magnetic order is ferromagnetic, at low temperature (quoted by Straus et al., arXiv:2207.14330, 2022).", "The measured Curie temperature is 1.64 K (quoted by Straus et al., arXiv:2207.14330, 2022).", "A real order can be non-collinear, or repeat over a longer distance than any of the few arrangements that are calculated.", "Measured: density 4.9 g/cm³ (PbCl2 type, 298 K, X-ray diffraction).", "Measured: formation enthalpy -195.8 kcal/mol (298 K, solution calorimetry).", "Measured: formation enthalpy -197 kcal/mol (298 K, solution calorimetry).", "Measured: formation enthalpy -824 kJ/mol, or -2.85 eV/atom (298 K)."], "structure": {"cell": {"a": 7.447, "b": 4.435, "c": 8.902}, "sites": [["Eu", "4c", 0.2496, 0.25, 0.118], ["Cl", "4c", 0.0248, 0.25, 0.8334], ["Cl", "4c", 0.1435, 0.25, 0.4291]], "relaxed_in": "r²SCAN+rVV10", "before_relaxation": {"source": "a calculated one from the Materials Project", "space_group": "Pnma", "cell": {"a": 7.497, "b": 4.515, "c": 8.977}, "sites": [["Eu", "4c", 0.2463, 0.25, 0.1106], ["Cl", "4c", 0.0191, 0.25, 0.8367], ["Cl", "4c", 0.1419, 0.25, 0.4242]]}}, "notes_on_the_results": {"notes": ["Through its 9 Cl, Eu shares faces with 4 Eu, edges with 8 Eu, and corners with 4 Eu.", "The formation energy is relative to distorted bcc Eu (antiferromagnetic in r²SCAN+rVV10) and Cl₂ molecules.", "Another structure of this formula, one built by analogy with a form of EuBr₂, in space group P4/n, lies 7 meV per atom above the crystal.", "The relaxed crystal is itself among the listed phases, one from the Materials Project, and the Materials Project or the COD lists a sample in its space group.", "The band gap is indirect, from the zone-boundary point k = (0.5, 0, 0) to Γ. Both edges of the gap belong to the majority spin. The least direct gap within one spin lies at Γ. r²SCAN puts europium's filled 4f states too high, so the real gap may be much wider than r²SCAN's. Here k is in the reciprocal axes of the conventional cell."]}, "run_times": {"relaxation_and_ground_state": ["r²SCAN+rVV10 single point, 8 runs (12 atoms, spin-polarised): from 12 s to 20 s (both of those: 24 k-points, light settings) on 4 vCPUs (AMD EPYC), summing to 2.1 min.", "r²SCAN+rVV10 single point, 13 runs (spin-polarised): from 6 s (24 atoms, 12 k-points, light settings) to 72 s (48 atoms, 40 k-points) on 16 vCPUs (AMD EPYC), summing to 4.5 min.", "r²SCAN+rVV10 relaxation (12 atoms, 45 k-points, spin-polarised, 5 steps): 13 s on 16 vCPUs (AMD EPYC).", "r²SCAN+rVV10 single point with band energies, 2 runs (12 atoms, 160 k-points, spin-polarised): 14 s (bands at 8 k-points) and 19 s (bands at 67 k-points) on 16 vCPUs (AMD EPYC).", "Together these used 93 vCPU-minutes."]}}